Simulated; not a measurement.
{"formula": "HfNb6Sn6", "space_group": "P6/mmm", "property": "electric field gradients and quadrupole couplings", "method": {"name": "r²SCAN", "program": "dft", "known_error": "In our tests on 74 crystals, 83 quadrupole couplings of various elements lay typically 10% from the measured ones, and within 25% four times in five, though small ones can be far off."}, "notes": ["The gradients are for atoms at rest. Vzz is the tensor's principal value of largest size. A coupling is the size of eQVzz/h, for the isotope's tabulated quadrupole moment Q (Stone, IAEA, INDC(NDS)-0833, 2021). A site's number counts its element's sites in the structure's order.", "Spin–orbit coupling is left out, which can move the gradients at and beside Hf and Sn. In our tests it moved some heavy elements' by next to nothing, and Bi's in Bi₂Se₃ by over half."], "caution": "Some of these results are doubtful; see the notes after them.", "values": {"sites": {"Hf": {"Vzz_1e21_V_per_m2": -11.0, "asymmetry": 0.0, "isotope": "177Hf", "quadrupole_coupling_size_MHz": 898, "highest_NQR_line_MHz": 192}, "Nb": {"Vzz_1e21_V_per_m2": -12.5, "asymmetry": 0.8, "Vzz_axis": "at right angles to c", "isotope": "93Nb", "quadrupole_coupling_size_MHz": 96.8, "highest_NQR_line_MHz": 15.3}, "Sn1": {"Vzz_1e21_V_per_m2": -22.4, "asymmetry": 0.0}, "Sn2": {"Vzz_1e21_V_per_m2": -25.0, "asymmetry": 0.0}, "Sn3": {"Vzz_1e21_V_per_m2": 18.4, "asymmetry": 0.0}}}, "structure": {"cell": {"a": 5.73, "c": 9.575}, "sites": [["Hf", "1a", 0, 0, 0], ["Nb", "6i", 0.5, 0, 0.2477], ["Sn", "2c", "1/3", "2/3", 0], ["Sn", "2d", "1/3", "2/3", 0.5], ["Sn", "2e", 0, 0, 0.319]], "relaxed_in": "r²SCAN", "starting_structure": "a guess, made by putting other elements into another crystal's structure, and relaxing or resizing it with learned potentials"}, "ground_state": {"method": "r²SCAN", "program": "dft", "energy_above_hull_meV_per_atom": 0, "magnetic_order": "none"}, "notes_on_the_results": {"notes": ["By Löwdin's projections, Nb's d orbitals hold 4.41 electrons, and dxy + dx²−y² − (dxz + dyz)/2 − dz² is −0.22, with z along the axis of Vzz. These counts move charge from anions to cations, so they compare only between sites with like neighbours, and to about 0.03 electron. A positive imbalance makes Vzz more positive, but uneven p orbitals, which aren't counted, often outweigh it.", "At Hf, Sn1, Sn2 and Sn3, a coarser mesh of k-points may change the gradient by up to a quarter, or by 0.04 × 10²¹ V/m² where it is small."]}, "run_times": {"this_property": ["r²SCAN single point with electric field gradients (13 atoms, 847 k-points): 8 s on 16 vCPUs (AMD EPYC).", "r²SCAN single point with electric field gradients (13 atoms, 486 k-points): 27 s on 4 vCPUs (AMD EPYC).", "r²SCAN single point (13 atoms, 486 k-points): 43 s on 4 vCPUs (AMD EPYC).", "Together these used 6.8 vCPU-minutes."]}}